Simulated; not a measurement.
{"formula": "KPuVO5", "space_group": "C2/c", "property": "Bader charges", "method": {"name": "r²SCAN+U (U = 1 eV on Pu and 1 eV on V), with Bader's analysis of the density", "program": "our DFT code", "known_error": "In our tests on over 100 crystals, our DFT code's and VASP's mean charges of an element differed by 0.01 e in the median, and by about 0.3 e at most, in perchlorates, where our DFT code's match a calculation with all the electrons."}, "notes": ["A Bader charge is not an oxidation state: in a salt it's usually smaller, and in an alloy it also counts how the atoms share the space.", "Our own script averages the atoms' charges, and gives any maximum of the density on a bond between two like atoms of a non-metal or metalloid to those atoms.", "The values leave out spin–orbit coupling.", "The remaining notes are on the crystal's structure and ground state.", "r²SCAN+U can choose the wrong magnetic order, or give one to a crystal that really has none."], "caution": "The crystal's structure or ground state is in some doubt; see the notes after the results.", "values": {"mean_charges_e": {"K": 0.87, "Pu": 2.51, "V": 2.29, "O": -1.13}, "mean_basin_volumes_Å3": {"K": 19.8, "Pu": 16.7, "V": 7.7, "O": 17.6}}, "structure": {"cell": {"a": 7.468, "b": 9.856, "c": 7.902, "beta": 114.78}, "sites": [["K", "4e", 0, 0.3344, 0.25], ["Pu", "4a", 0, 0, 0], ["V", "4e", 0, 0.6848, 0.25], ["O", "4e", 0, 0.0698, 0.25], ["O", "8f", 0.0893, 0.2145, 0.6241], ["O", "8f", 0.1812, 0.4196, 0.8976]], "relaxed_in": "r²SCAN+U (U = 1 eV on Pu and 1 eV on V)", "starting_structure": "a calculated one from the Alexandria database"}, "ground_state": {"method": "r²SCAN+U", "program": "our DFT code", "energy_above_hull_meV_per_atom": 52, "magnetic_order": "ferromagnetic", "kind_of_order_is_decided_in_this_method": false}, "notes_on_the_results": {"notes": ["The remaining notes are on the crystal's structure and ground state.", "The ground state's moments on plutonium are the spins alone, without the orbital moments that spin–orbit coupling brings. The real moments on plutonium, and their order, may be quite different, or they may vanish.", "The magnetic order is undecided, since the lowest states are too close to rank with confidence."]}, "run_times": {"this_property": ["Our DFT code, r²SCAN+U single point with Bader charges (16 atoms, 160 k-points, spin-polarised): 66 s on 16 vCPUs (Intel Xeon)."]}}